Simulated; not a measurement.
{"formula": "BaAuGe", "space_group": "P-6m2", "property": "plasma frequency and Fermi velocity", "method": {"name": "r²SCAN", "program": "The DFT code and BoltzTraP2 26.3.1", "known_error": "In our tests on 28 metals, its plasma frequencies missed the measured ones by 13% in the median and were mostly too high, most of all in the magnets Fe and FeSn, at 1.7 and 2.6 times the measured."}, "notes": ["BoltzTraP2 interpolated the bands from 216 irreducible k-points. The sums over the Fermi surface are at 300 K, without spin–orbit coupling. The plasma frequency is Drude's, unscreened. All electrons are taken to have one mean free path λ, which isn't calculated. Correlations that make electrons heavier are left out."], "structure": {"cell": {"a": 4.47, "c": 4.897}, "sites": [["Ba", "1a", 0, 0, 0], ["Au", "1d", "1/3", "2/3", 0.5], ["Ge", "1f", "2/3", "1/3", 0.5]], "relaxed_in": "r²SCAN", "starting_structure": "a calculated one from the Alexandria database"}, "values": {"plasma_frequency_eV": 4.07, "rms_fermi_velocity_1e5_m_per_s": 4.82, "resistivity_times_mean_free_path_1e-16_ohm_m2": 17.2, "lowest_plasma_frequency_eV": 1.71, "highest_plasma_frequency_eV": 4.84, "resistivity_times_mean_free_path_along_best_axis_1e-16_ohm_m2": 12.9, "resistivity_times_mean_free_path_along_worst_axis_1e-16_ohm_m2": 51.0}, "ground_state": {"method": "r²SCAN", "program": "dft", "energy_above_hull_meV_per_atom": 37, "magnetic_order": "none"}, "notes_on_the_results": {"notes": ["The plasma frequency is 4.84 eV in the ab plane and 1.71 along c, with a root mean square of 4.07. On their own k-mesh, these sums have 0.77 states per eV and atom at the Fermi level.", "The resistivity times λ is 12.9 × 10⁻¹⁶ Ω m² in the ab plane and 51.0 along c, with a harmonic mean of 17.2."]}, "run_times": {"this_property": ["r²SCAN single point with band energies, 3 runs (3 atoms, 648 k-points): from 14 s (bands at 216 k-points) to 17 s (bands at 320 k-points) on 4 vCPUs (Intel Xeon), summing to 46 s.", "BoltzTraP2, band interpolation and Boltzmann transport, 2 runs (3 atoms, 3 bands): 6 s (216 irreducible k-points) and 7 s (96 irreducible k-points) on 4 vCPUs (AMD EPYC).", "Together these used 3.9 vCPU-minutes."]}}